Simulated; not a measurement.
{"title": "Ligand's decomposition on a metal, on bare Mo(110): first OH is adsorbed alone; and in this step it breaks at its O–H bond", "sort": "ligand's decomposition on a metal", "process": "Steps of this sort occur in chemical vapour and atomic layer deposition. These molecules and this surface are one of many combinations that were calculated for comparison, and need not be a working process.", "equation": "OH* → O* + H*", "notation": "A star marks what is bound to the surface.", "surface": "bare Mo(110), carrying the product of H₂O → OH* + H", "molecules": ["H₂O, water"], "series": [{"series": "on several surfaces: first OH is adsorbed alone; and in this step it breaks at its O–H bond", "what_changes": "the surface", "here": "bare Mo(110)"}], "method": {"slab": "The slab was cut from the bulk crystal, with 4 atomic layers. The lowest 2 are held at the bulk's places. The cell has r²SCAN+rVV10's own lattice constants. For this record DFT relaxed all but the 32 held atoms of the slab's 66 (Mo₆₄HO), in a periodic cell of 10.89 by 10.89 Å at 109° (1.12 nm²) that is 22.5 Å high.", "dft": "Plane-wave PAW DFT in our DFT code, with a cutoff of 540 eV (around which the plane waves fade out), a 3×3 mesh of k-points centred on Γ, Gaussian smearing of 0.2 eV and a dipole correction. Structures were converged on r²SCAN+rVV10's own forces, to 0.03 eV/Å unless a doubt says otherwise, by our optimiser, in which a learned potential only chooses the next point. Each energy is then a single point with a search for lower electronic states, magnetic ones included. The values in rev-vdW-DF2 and RPBE are such single points on r²SCAN+rVV10's structures, and not those methods' own minima or saddles. RPBE has no dispersion term, so can put a state that dispersion binds, as it does a large adsorbed molecule, far too high.", "search": "Paths were searched with the potential PET-MAD (PET-MAD-S 1.6, learned from r²SCAN without spin), with D3(BJ) added. From 3 choices of reacting atoms it relaxed 193 poses with the bonds half made, tried to climb from 5 of them to saddles, and drove the bonds from 20 other starts, and found 25 paths, repeats included. A second learned potential made 124 further searches for saddles. 4 of the lowest paths were then tried in DFT. The record gives one that runs downhill from the gas if there is one, and otherwise the lowest, preferring those without side reactions. Each saddle has a negative curvature in DFT, and was followed down on both sides. A lower path, or another reaction altogether, may exist.", "zero_point_terms": "They are harmonic, from the vibrations of 5 atoms at and around the reacting bonds, with all the others held. Each is for r²SCAN+rVV10's own states, and needn't suit a method whose value is between others.", "warnings": "The optimiser's points go through the program's interface for dynamics, which can warn of a trajectory's energy whenever the search jumps to an unrelated structure. A real change of electronic state at a given structure shows against its single point, and is then listed as a doubt."}, "known_errors": ["This sort of step hasn't been checked against measurements. Where 17 of our saddles' energies from the gas were set against experiments, mostly for small molecules on silicon and metals, r²SCAN+rVV10 was off by 0.38 eV on average (70% of their mean size), and too low in 16. On the same structures the error was 0.30 eV (55%) in rev-vdW-DF2, 0.28 eV (51%) in RPBE.", "In 97 random steps of this kind, searched with one potential, a second search with twice the tries found a path more than 0.1 eV lower, or one with no barrier, in 16, where barriers averaged 0.9 eV. Three slower ones hadn't ended, and neither search can find a mechanism that wasn't among its routes.", "On our structures, mostly of non-metals, VASP's single points repeated 133 of r²SCAN+rVV10's barriers to 0.008 eV on average (1% of their mean size), and 159 reaction energies to 0.012 eV (1%). A finer k-mesh moved such values by under 0.01 eV on average (under 1%), and by 0.17 eV at most.", "Energies are electronic ones, extrapolated to no smearing, with no zero-point, thermal or entropy terms and no spin–orbit coupling. They hold for this slab and coverage, and the slab's size wasn't varied for this case."], "reacting_bonds": {"site_and_mechanism": "with the ligand's H brought to a Mo atom bonded to ten Mo and one O", "bonds_to_break": ["O65–H66"], "pairs_that_the_search_drew_together": ["H66–Mo52"], "bonds_free_to_break_or_stay": ["O65–Mo52", "O65–Mo53", "O65–Mo56"]}, "outcome": "One saddle was found on the path.", "values": [{"quantity": "barrier", "definition": "The energy of the saddle less that of the surface before the step.", "eV": {"r²SCAN+rVV10": 0.7, "rev-vdW-DF2": 0.65, "RPBE": 0.65}, "agreement": "The slab's 2 methods with dispersion span 0.05 eV, or 7% of r²SCAN+rVV10's value.", "zero_point_term_to_add_eV": {"r²SCAN+rVV10": -0.18}}, {"quantity": "reverse barrier", "definition": "The energy of the saddle less that of the path's end.", "eV": {"r²SCAN+rVV10": 1.81, "rev-vdW-DF2": 1.72, "RPBE": 1.68}, "agreement": "The slab's 2 methods with dispersion span 0.09 eV, or 5% of r²SCAN+rVV10's value.", "zero_point_term_to_add_eV": {"r²SCAN+rVV10": -0.07}}, {"quantity": "reaction energy", "definition": "The energy of the path's end less that of the surface before the step. It's negative where the step releases energy. The product is the minimum in which this path ends, and may not be the lowest.", "eV": {"r²SCAN+rVV10": -1.11, "rev-vdW-DF2": -1.07, "RPBE": -1.04}, "agreement": "The slab's 2 methods with dispersion agree on the sign, and span 0.04 eV, or 4% of r²SCAN+rVV10's value. RPBE, without dispersion, has the same sign as r²SCAN+rVV10.", "zero_point_term_to_add_eV": {"r²SCAN+rVV10": -0.11}}, {"quantity": "reaction energy to the lowest product found", "definition": "The same equation's energy, to the lowest product of a separate search over sites and conformers, which a learned potential proposed and DFT relaxed. No path to that product was calculated. This case's series take this value. Its route or site, before it relaxed: with the ligand's H brought to a Mo atom bonded to ten Mo and one O. In it O65 is bonded to Mo52, Mo53 and Mo49; H66 is bonded to Mo55, Mo56 and Mo51.", "eV": {"r²SCAN+rVV10": -1.17, "rev-vdW-DF2": -1.12, "RPBE": -1.1}, "agreement": "The slab's 2 methods with dispersion agree on the sign, and span 0.05 eV, or 4% of r²SCAN+rVV10's value. RPBE, without dispersion, has the same sign as r²SCAN+rVV10."}], "rate_constants": {"about": "log₁₀ of rates in s⁻¹ over one saddle at one site, by harmonic transition-state theory. Each takes its method's energies, and r²SCAN+rVV10's quantum vibrations of the atoms that the zero-point terms cover, with those under 50 cm⁻¹ raised to that. The spread is that of the methods with dispersion. It isn't the whole error, since tunnelling, other paths, anharmonic motion and the other atoms' entropy are left out. None is given where a barrier is too low for the theory, or from a molecule that the method binds by under 3kT. They haven't been checked against measurements, and aren't rates of growth or etching.", "tables": [{"of": "From the surface before the step over the saddle.", "rates": [{"celsius": 100, "log10_per_second": {"r²SCAN+rVV10": 5.7, "rev-vdW-DF2": 6.3, "RPBE": 6.4}, "spread_in_decades": 0.6}, {"celsius": 200, "log10_per_second": {"r²SCAN+rVV10": 7.2, "rev-vdW-DF2": 7.7, "RPBE": 7.8}, "spread_in_decades": 0.5}, {"celsius": 300, "log10_per_second": {"r²SCAN+rVV10": 8.3, "rev-vdW-DF2": 8.7, "RPBE": 8.7}, "spread_in_decades": 0.4}, {"celsius": 400, "log10_per_second": {"r²SCAN+rVV10": 9.0, "rev-vdW-DF2": 9.3, "RPBE": 9.4}, "spread_in_decades": 0.3}]}, {"of": "Backwards from the path's end over the saddle.", "rates": [{"celsius": 100, "log10_per_second": {"r²SCAN+rVV10": -10.3, "rev-vdW-DF2": -9.1, "RPBE": -8.6}, "spread_in_decades": 1.2}, {"celsius": 200, "log10_per_second": {"r²SCAN+rVV10": -5.2, "rev-vdW-DF2": -4.3, "RPBE": -3.9}, "spread_in_decades": 0.9}, {"celsius": 300, "log10_per_second": {"r²SCAN+rVV10": -1.9, "rev-vdW-DF2": -1.1, "RPBE": -0.8}, "spread_in_decades": 0.8}, {"celsius": 400, "log10_per_second": {"r²SCAN+rVV10": 0.5, "rev-vdW-DF2": 1.1, "RPBE": 1.4}, "spread_in_decades": 0.6}]}]}, "states": {"about": "All of these are r²SCAN+rVV10's, unless a key names another method. An atom's number is its place in the cell, and a bonded neighbour is any atom within about 1.3 times the sum of the covalent radii, which at a saddle can be a mere contact. Energies count from the surface before the step, with any arriving gas far away. An imaginary wavenumber is from DFT's curvature along a direction that the optimiser's model gave, so its size is a lower limit. Stiff vibrations are the harmonic ones above 1300 cm⁻¹, of the atoms around the reacting bonds alone. A d band's centre is taken from 10 eV below the Fermi level to 5 eV above. The dipole is the whole cell's, and is positive where its positive end is on top.", "in_order": [{"state": "the surface before the step", "is": "a minimum", "energy_eV": 0.0, "lengths_Å": {"O65–H66": 0.96, "H66–Mo52": 2.94, "O65–Mo52": 2.22, "O65–Mo53": 2.22, "O65–Mo56": 2.14}, "stiff_vibrations_per_cm": [3773], "bonded_neighbours_Å": {"Mo52": "O65 2.22, 10 Mo at 2.65 to 3.15", "Mo53": "O65 2.22, 10 Mo at 2.65 to 3.15", "Mo56": "O65 2.14, 10 Mo at 2.63 to 3.16", "O65": "H66 0.96, Mo56 2.14, Mo53 2.22, Mo52 2.22", "H66": "O65 0.96"}, "bader_charges_e": {"Mo52": 0.15, "Mo53": 0.15, "Mo56": 0.2, "O65": -1.28, "H66": 0.61}, "work_function_eV": 4.34, "d_band_centres_from_the_fermi_level_eV": {"Mo52": -0.37, "Mo53": -0.37, "Mo56": -0.3}, "dipole_e_Å": 0.32}, {"state": "the path's start", "is": "a minimum", "energy_eV": 0.0, "lengths_Å": {"O65–H66": 0.96, "H66–Mo52": 2.94, "O65–Mo52": 2.22, "O65–Mo53": 2.22, "O65–Mo56": 2.14}}, {"state": "the saddle", "is": "a saddle", "energy_eV": 0.7, "lengths_Å": {"O65–H66": 1.16, "H66–Mo52": 2.11, "O65–Mo52": 2.22, "O65–Mo53": 2.22, "O65–Mo56": 2.06}, "imaginary_wavenumber_per_cm": 1120, "bonded_neighbours_Å": {"Mo52": "H66 2.11, O65 2.22, 10 Mo at 2.67 to 3.20", "Mo53": "H66 2.10, O65 2.22, 10 Mo at 2.67 to 3.20", "Mo56": "O65 2.06, 10 Mo at 2.66 to 3.16", "O65": "H66 1.16, Mo56 2.06, Mo52 2.22, Mo53 2.22", "H66": "O65 1.16, Mo53 2.10, Mo52 2.11"}, "bader_charges_e": {"Mo52": 0.19, "Mo53": 0.19, "Mo56": 0.29, "O65": -1.14, "H66": 0.21}, "work_function_eV": 4.78, "dipole_e_Å": 0.05}, {"state": "the path's end", "is": "a minimum", "energy_eV": -1.11, "lengths_Å": {"O65–H66": 2.81, "H66–Mo52": 1.93, "O65–Mo52": 2.06, "O65–Mo53": 2.03, "O65–Mo56": 2.02}, "bonded_neighbours_Å": {"Mo52": "H66 1.93, O65 2.06, 10 Mo at 2.70 to 3.14", "Mo53": "O65 2.03, 10 Mo at 2.69 to 3.14", "Mo56": "O65 2.02, 10 Mo at 2.65 to 3.16", "O65": "Mo56 2.02, Mo53 2.03, Mo52 2.06", "H66": "Mo52 1.93, Mo64 1.99, Mo49 2.06"}, "bader_charges_e": {"Mo52": 0.48, "Mo53": 0.32, "Mo56": 0.32, "O65": -1.12, "H66": -0.48}, "work_function_eV": 4.77, "dipole_e_Å": 0.05, "other_bonds_since_the_reactants": "Mo49–H66 and Mo64–H66 formed"}]}, "structures": {"about": "Positions in Å of the reacting groups and the atoms that hold them, with the vacuum along +z. The slab is periodic in its plane, so two bonded atoms may be printed a cell apart. The minima and saddles are r²SCAN+rVV10's.", "the path's start": "Mo49 3.55 5.19 12.58; Mo52 4.50 2.59 12.64; Mo53 6.32 5.16 12.64; Mo56 7.33 2.52 12.61; Mo64 1.85 2.57 12.59; O65 6.01 3.45 14.02; H66 6.09 3.39 14.98", "the saddle": "Mo49 3.56 5.18 12.59; Mo52 4.51 2.56 12.63; Mo53 6.35 5.17 12.63; Mo56 7.31 2.53 12.62; Mo64 1.84 2.58 12.59; O65 6.04 3.43 13.98; H66 5.09 4.10 13.94", "the path's end": "Mo49 3.51 5.22 12.59; Mo52 4.55 2.57 12.68; Mo53 6.34 5.13 12.66; Mo56 7.33 2.52 12.62; Mo64 1.83 2.58 12.60; O65 6.01 3.48 13.80; H66 3.20 3.51 13.70"}, "run_times": ["search for the lowest product with the learned potential PET-MAD and D3(BJ), 2 runs (66 to 67 atoms): 127 to 161 s each on 16 vCPUs (AMD EPYC).", "first guesses at the step's saddles with the learned potential PET-MAD and D3(BJ), 2 runs (66 to 67 atoms): 135 to 213 s each on 16 vCPUs (AMD EPYC).", "relaxations with a learned potential, and not DFT, 2 runs (66 atoms): 8 to 21 s each on one shared H100.", "checks of the proposed structures with the learned potential PET-MAD and D3(BJ), 3 runs (66 to 67 atoms): 14 to 71 s each on 8 vCPUs (AMD EPYC).", "r²SCAN+rVV10 relaxation in our DFT code, with the learned potential PET-MAD choosing the steps, 9 runs (64 to 66 atoms): 120 to 822 s each on 16 vCPUs (AMD EPYC, AMD EPYC 9755, Intel Xeon).", "r²SCAN+rVV10 single point in our DFT code, with a search for lower electronic states, 12 runs (64 to 66 atoms): 448 to 3,419 s each on 16 vCPUs (AMD EPYC, Intel Xeon).", "r²SCAN+rVV10 relaxation of a molecule in our DFT code, with the learned potential PET-MAD choosing the steps (3 atoms): 12 s on 8 vCPUs (AMD EPYC).", "r²SCAN+rVV10 single point of a molecule in our DFT code, with a search for lower electronic states (3 atoms): 15 s on 8 vCPUs (AMD EPYC).", "search for the step's paths with the learned potential PET-MAD and D3(BJ) (66 atoms): 748 s on 16 vCPUs (AMD EPYC).", "searches for saddles and their ends with a learned potential, and not DFT, 3 runs (66 atoms): 1 to 117 s each on one shared H100.", "turning groups about their bonds, with no energies: 2 s on 4 vCPUs (Intel Xeon).", "r²SCAN+rVV10 search for saddles and their ends in our DFT code, with the learned potential PET-MAD choosing the steps (66 atoms): 2,714 s on 16 vCPUs (Intel Xeon).", "rev-vdW-DF2 single point in our DFT code, with a search for lower electronic states, 2 runs (66 atoms): 260 to 361 s each on 16 vCPUs (AMD EPYC, Intel Xeon).", "RPBE single point in our DFT code, with a search for lower electronic states, 2 runs (66 atoms): 325 to 1,104 s each on 16 vCPUs (Intel Xeon).", "rev-vdW-DF2 single points on 2 structures in our DFT code, with a search for lower electronic states (66 atoms): 759 s on 16 vCPUs (AMD EPYC).", "RPBE single points on 2 structures in our DFT code, with a search for lower electronic states (66 atoms): 544 s on 16 vCPUs (AMD EPYC).", "r²SCAN+rVV10 force constants by finite differences in our DFT code, 3 runs (66 atoms): 1,100 to 2,387 s each on 16 vCPUs (AMD EPYC, AMD EPYC 9755, Intel Xeon)."]}